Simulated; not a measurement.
{"formula": "AgCuHgSiSe4", "space_group": "I-4", "property": "point defect", "of": {"defect": "Cu vacancy"}, "method": {"name": "r²SCAN supercell at one k-point, searched from several starting structures in PBEsol, corrected for its size, and set against HSE06's band edges", "program": "VASP 6.6.1, with our DFT code for the band edges and the permittivity, and pydefect 0.10.1 for the correction", "known_error": "This sort of defect wasn't checked systematically, but donors' levels deeper than 0.1 eV were 0.4 eV from measured ones on average, and anion vacancies' 0.6 eV; formation energies were 0.5 eV off for Schottky and Frenkel pairs, nearly all in halides, and a like calculation of neutral oxygen vacancies was 0.8 eV off."}, "notes": ["The remaining notes are on the crystal's structure and ground state.", "r²SCAN puts Cu's and Ag's filled d levels too high, so such a compound's gap is typically 0.6 to 1.1 eV too narrow, and can close."], "caution": "Some of these results are doubtful; see the notes after them.", "values": {"host_band_gap_eV": 0.85, "stable_charges": [0, -1], "transition_levels": [{"charges": "0/-1", "above_valence_band_eV": 0.04, "below_conduction_band_eV": 0.81, "kind": "shallow acceptor"}], "formation_energy_with_fermi_level_at_valence_band_top_eV": {"0": 0.71, "-1": 0.75}, "formation_energy_with_fermi_level_in_mid_gap_eV": 0.32, "growth_for_these_energies": {"favours_the_defect": "most", "chemical_potentials_from_elements_at_0_K_eV": {"Cu": -0.12}, "in_equilibrium_with": ["the phases into which the crystal would decompose, in its place", "solid SiSe₂ from the Materials Project", "solid Ag₈SiSe₆ from Alexandria", "solid Hg₂SiSe₄ (structure by analogy)", "solid Cu₃SiSe₄ from OQMD"]}, "opposite_growth": {"chemical_potentials_from_elements_at_0_K_eV": {"Cu": -0.09}, "in_equilibrium_with": ["the phases into which the crystal would decompose, in its place", "elemental Hg", "solid SiSe₂ from the Materials Project", "solid Ag₈SiSe₆ from Alexandria", "solid Cu₂HgSiSe₄ from the Materials Project"], "adds_to_formation_energy_eV": 0.03}}, "structure": {"cell": {"a": 5.864, "c": 11.209}, "sites": [["Ag", "2a", 0, 0, 0], ["Cu", "2b", 0, 0, 0.5], ["Hg", "2c", 0, 0.5, 0.25], ["Si", "2d", 0, 0.5, 0.75], ["Se", "8g", 0.2034, 0.2641, 0.6251]], "relaxed_in": "r²SCAN", "starting_structure": "a calculated one from the Open Quantum Materials Database"}, "ground_state": {"method": "r²SCAN", "program": "our DFT code", "energy_above_hull_meV_per_atom": 8, "magnetic_order": "none"}, "notes_on_the_results": {"notes": ["Charges from +1 to −1 were calculated, in a supercell of 48 atoms whose images lie 10.8 Å apart. There, at one mean-value k-point, away from Γ, VASP relaxed six defect structures with PBEsol, and then, with r²SCAN, the best at each charge that the defect held. A relaxation stops, often at its first step in the second functional, once it is predicted to gain under 4 meV more in the first or 8 meV in the second, and that gain is counted. One that runs out of steps may have up to 50 meV left. The size correction (after Kumagai and Oba) uses a static permittivity of 11.9 to 18.4 by axis, from our DFT code's perturbation theory with r²SCAN. That functional gives this crystal a direct gap of only 0.17 eV, so the permittivity is a rough one, from a coarse k-mesh that avoids the points of high symmetry.", "Aligned by the mean electrostatic potential, HSE06's valence-band top lies 0.51 eV below r²SCAN's, and its conduction-band bottom 0.17 eV above r²SCAN's, whose gap is 0.17 eV with the supercell's settings. These values leave out spin–orbit coupling, which narrows the ground state's gap by 0.04 eV. Unless it is said below, a deep level stays put while those edges move, so its depth changes by that edge's shift.", "The level (0/−1) is shallow: no deeper state of its hole was found by a search that began in PBEsol, and a hydrogen-like model with a calculated band mass of 0.66 free-electron masses binds it by roughly 0.036 eV.", "At a charge of −1, its 4 nearest Se (at first 2.41 Å away) move about 0.1 Å inwards.", "These energies put the crystal 8 meV per atom above its competing phases of other formulas, which is within the functional's error, so it is taken as level with them, which narrows the chemical potentials' range or fixes them.", "With the Fermi level less than 0.10 eV below the conduction-band bottom its energy is below zero, so it would form until it had pushed the Fermi level back."]}, "run_times": {"this_property": ["Our DFT code, r²SCAN single point (8 atoms, 4×4×4 k-mesh): 10 s on 4 vCPUs (AMD EPYC).", "Our DFT code, HSE06 single point with band energies, 2 runs (8 atoms, 75 k-points): 58 s (bands at 2 k-points) and 87 s (bands at 3 k-points) on 16 vCPUs (AMD EPYC).", "Our DFT code, HSE06 single point (8 atoms, 75 k-points): 43 s on 16 vCPUs (AMD EPYC).", "Our DFT code, r²SCAN single point with band energies (8 atoms, 5×5×5 k-mesh, bands at 4 k-points): 13 s on 4 vCPUs (AMD EPYC).", "Our DFT code, r²SCAN DFPT permittivity and Born charges with their ground state (8 atoms, 4×4×4 k-mesh): 3.9 min on 16 vCPUs (AMD EPYC).", "Our DFT code, r²SCAN DFPT Γ-point phonons with their ground state (8 atoms, 4×4×4 k-mesh): 9.1 min on 16 vCPUs (AMD EPYC).", "pydefect, finite-size charge corrections, 5 runs: 2 to 3 s each on 4 vCPUs (AMD EPYC), summing to 11 s.", "Its runs, timed or not, include those on the perfect crystal, and any on an element, but not those behind its hull of competing phases."]}}